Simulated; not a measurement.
{"formula": "Tl2Cu2ThTe4", "space_group": "C2/m", "property": "refractive index and optical absorption", "method": {"name": "r²SCAN+rVV10 by independent particles, moved to HSE06's gap, without excitons, local fields, phonons or spin–orbit coupling", "program": "dft", "known_error": "In our tests on 54 crystals with direct gaps over 1.2 eV, it missed the refractive index measured below the gap by 3% on average, while Abbe numbers were about a quarter too high, and absorption near the edge was often only half the measured."}, "notes": ["If p, d or f levels of Tl and Te form a band edge, spin–orbit coupling mixes them, which can brighten a weak or forbidden transition, though not one that parity forbids, and can shrink the spread between polarisations.", "The onsets share the error of HSE06's gap. In our tests on 80 compounds of Cu or Ag, HSE06 missed the measured gap by 0.35 eV on average, and was usually too narrow.", "The remaining notes are on the crystal's structure and ground state.", "r²SCAN+rVV10 puts Cu's and Ag's filled d levels too high, so such a compound's gap is typically 0.6 to 1.1 eV too narrow, and can close."], "caution": "Some of these results are doubtful; see the notes after them.", "values": {"refractive_index_at_long_wavelengths": 3.27, "electronic_permittivity": 10.7, "refractive_index_at_589_nm": 4.16, "refractive_index_at_589_nm_by_polarisation": {"at 12° from c": 4.02, "along b": 4.19, "at 32° from a": 4.27}, "birefringence_at_long_wavelengths": 0.068, "birefringence_at_589_nm": 0.244, "abbe_number": null, "onset_of_direct_absorption_at_1_per_μm_eV": 1.53, "onset_above_band_gap_eV": 0.49, "onset_of_direct_absorption_at_10_per_μm_eV": 2.26, "direct_absorption_at_589_nm_per_μm": 5.1, "efficiency_of_an_ideal_solar_cell_0.5_μm_thick_by_direct_absorption_percent": 19.5}, "structure": {"cell": {"a": 15.745, "b": 4.329, "c": 8.372, "beta": 109.65}, "sites": [["Tl", "4i", 0.1382, 0, 0.5631], ["Cu", "4i", 0.3147, 0, 0.0034], ["Th", "2a", 0, 0, 0], ["Te", "4i", 0.2071, 0, 0.1919], ["Te", "4i", 0.4738, 0, 0.2468]], "relaxed_in": "r²SCAN+rVV10", "starting_structure": "a calculated one from the Alexandria database"}, "ground_state": {"method": "r²SCAN+rVV10", "program": "dft", "energy_above_hull_meV_per_atom": 15, "magnetic_order": "none"}, "notes_on_the_results": {"notes": ["Every transition is moved up by 0.37 eV, which makes the least direct gap 1.04 eV, as in HSE06. That is also its band gap.", "The transition across r²SCAN+rVV10's least direct gap, at Γ, is forbidden or nearly so: its Kane energy 2|p|²/m is under 0.01 eV. The first transition at that point whose mean Kane energy is 1 eV or more lies 1.28 eV higher.", "Direct absorption that is under 1 per μm, but can still matter in a thick piece, begins at the least direct gap of 1.04 eV.", "Some polarisation reaches 1 per μm at 1.41 eV, and at 1.95 eV all of them do, a spread of 0.54 eV. The first polarisation lies at 33° from a and the last at 30° from a, 63° apart.", "Up to 8 eV, the mean ε₂, smoothed by 0.1 eV, has a peak of 17 at 3.2 eV.", "Light of 589 nm lies above the direct gap, so the index there is the real part of a complex one, which we haven't tested and which can change fast with the wavelength. The mean index rises by 0.6944 from 656 to 486 nm, for an Abbe number of 4.6, which doesn't count, since the crystal absorbs at or near those wavelengths.", "Sunlight (AM1.5G) offers 46.2 mA/cm² above the band gap of 1.04 eV, of which a film 500 nm thick on a mirror, with no reflection at its front, absorbs 28.8. With only the radiative loss of a perfect absorber with that gap, a film's efficiency would be 19.5%.", "Spin–orbit coupling, which is left out, narrows the least direct gap by 0.10 eV, and may move the onsets by as much."]}, "run_times": {"this_property": ["HSE06 single point with band energies (9 atoms, 80 k-points, bands at 4 k-points): 54 s on 16 vCPUs (Intel Xeon).", "HSE06 single point (9 atoms, 80 k-points): 80 s on 16 vCPUs (Intel Xeon).", "r²SCAN+rVV10 single point with independent-particle optics (9 atoms, 135 k-points, 130 bands, k·p interpolation between the k-points): 2.7 min on 4 vCPUs (Intel Xeon).", "r²SCAN+rVV10 single point with independent-particle optics (9 atoms, 135 k-points, 1 k-point for the optics, 27 empty bands): 93 s on 4 vCPUs (Intel Xeon).", "Together these used 53 vCPU-minutes."]}}